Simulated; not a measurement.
{"material": "amorphous SiO₂/largely crystalline HfO₂ with an oxide layer of 50% Mg and 50% Po, at 10.9×10¹⁴ cations/cm²", "family": "thinner and thicker dipole layers between amorphous silica and largely crystalline hafnia", "design": {"dopant": "Mg", "codopant": "Po", "share": 50, "cations": 12}, "added_cations_1e14_per_cm2": {"Mg": 5.44, "Po": 5.44}, "method": "Learned potentials made this structure. NEP89 quenched the two films, and PET-MAD relaxed them, and then, with every mass set to 25 u, melted the middle of the stack at 5000 K, held it at 3200 K for 4.5 ps, cooled it to 1400 K in 9 ps and then to 100 K, and relaxed it. r²SCAN at 500 eV (PAW, Γ point, dipole correction) then relaxed it for up to 12 steps, towards 0.12 eV/Å. Atoms tagged 0 stayed where the potentials put them, and those tagged 2 moved as one body. The undoped stacks' and crystalline oxides' values were calculated beforehand in the DFT code, with the same PAW files. A threshold shift is the vacuum step of a blank, which is the same stack with a layer of HfO₂, less this stack's. The blank's layer has as many cations as this one. What HSE06 adds to the blank is taken from a blank with eight. No cell was tested for whether bonds still join the silica to the hafnia.", "check_against_measurements": "At this dose the method failed its check. With La, Al and Y, mean shifts from the blank were 0.37 V off, where predicting no shift gives 0.29, though the three came out in the measured order. From the stack with no layer, which wasn't the check's zero, they were 0.20 V off. The measured values were interpolated or scaled from other doses, and the other elements and quantities are unchecked at this one. Measured with Mg alone, in other stacks: −0.2 V (Ritzenthaler et al., ICICDT 2015) and −0.5 V (Sato et al., VLSI Symposium 2008), both at unknown doses. No measured shift was compared for Po.", "limits": "There is no silicon channel, gate metal or fixed charge, and the layer was put at the interface by hand. The potentials have no explicit long-range electrostatics. PET-MAD's energies favour large dipoles more than r²SCAN's do, so it probably exaggerates differences between layers. The slab's free faces can set its gap. The melt's height is fixed by an assumed volume for each oxide, which the added thickness mostly repeats.", "note": "This is one small glass. Its step scatters from glass to glass by 0.6 to 1.2 V, depending on the layer, so only the mean of many is a prediction. A state's shares are as the DFT code divides it among the atoms, and another division would give other shares.", "zero_of_the_shifts": "The blank only adds HfO₂ to HfO₂, which should shift nothing, yet its vacuum step lies 0.41 ± 0.05 V from that of the stack with no layer, for an unknown cause. So the zero of these shifts is unsure by about that much, and those from the blank were mostly more negative than the measured ones.", "threshold_shift_of_all_cells_V": {"mean": -0.661, "standard_error": 0.072, "cells": 127, "mean_from_the_stack_with_no_layer": -0.252}, "r2SCAN": {"vacuum_step_hafnia_less_silica_eV": -1.289, "slab_gap_eV": 3.019, "highest_filled_state_shares": {"Si": 0.01, "O": 0.93, "Hf": 0.01, "Po": 0.03, "Mg": 0.02}, "lowest_empty_state_shares": {"Si": 0.01, "O": 0.44, "Hf": 0.09, "Po": 0.46, "Mg": 0.0}, "threshold_shift_V": -0.856, "largest_force_left_eV_per_angstrom": 0.722, "dopants": {"Mg": {"effective_coordination_number": 4.24, "oxygen_bond_angstrom": 2.05, "share_of_its_oxygens_on_Si": 0.45, "share_of_its_oxygens_on_Hf": 0.35}, "Po": {"effective_coordination_number": 3.77, "oxygen_bond_angstrom": 2.105, "share_of_its_oxygens_on_Si": 0.39, "share_of_its_oxygens_on_Hf": 0.43}}, "Si_O_Si_bridges": 40, "oxygens_on_one_Si": 16, "O_O_bonds": 0}, "structure_from_the_learned_potentials": {"cell_angstrom": [10.5, 10.5, 30.0], "elements": "Si O O Si O O Si O O O O O O O O O O O Si Si O Si O O O O Si Si O O Si O O Si Si O Si O Si Si O O O O Si Si O O O O O O O Si Si O O O Si Si Si O O Si O O O Si O O O Si O Hf Hf O Hf O O O Hf O O Hf O O O O O O Hf Hf Hf O O O O Hf O Hf Hf O O Hf Hf O O Hf O Hf Hf O Hf O Hf O Hf O O O O O Hf O O Hf O O O Hf O O O O O O O O O O O Hf O Hf O O O O O O O Po O Mg O Mg O Po O Po Mg Mg Mg O Po O O O O O O Po Mg Po", "tags": "110110010111001001101111011001000100010100000111100100100011011010001010111222122112212221121211222211121221122221121111221122121121211221221112111111111111111111111111111111", "positions_angstrom": [[10.183, 9.884, 17.773], [3.617, 6.634, 9.801], [6.627, 9.704, 5.42], [7.209, 3.929, 11.868], [9.114, 0.473, 12.081], [6.718, 4.893, 7.614], [4.509, 2.993, 8.327], [5.882, 2.916, 9.152], [7.6, 8.615, 7.712], [9.842, 1.679, 9.795], [4.467, 7.916, 11.941], [8.046, 10.236, 9.788], [5.556, 5.339, 5.277], [1.045, 4.351, 5.937], [2.018, 5.599, 11.747], [8.348, 3.036, 8.277], [1.243, 9.675, 5.551], [7.429, 4.496, 10.336], [10.172, 4.604, 12.147], [0.204, 8.68, 6.327], [10.166, 4.233, 21.094], [9.379, 0.328, 10.482], [3.123, 3.305, 12.26], [10.058, 6.202, 11.877], [4.457, 6.346, 7.396], [6.859, 2.326, 11.927], [5.199, 9.009, 10.971], [7.862, 9.688, 6.497], [9.864, 2.401, 6.24], [0.391, 4.313, 13.553], [4.021, 10.445, 8.437], [7.293, 3.114, 5.829], [2.915, 6.08, 5.304], [0.629, 2.658, 9.826], [3.371, 5.82, 8.459], [4.822, 3.277, 6.747], [7.117, 3.914, 8.858], [9.044, 7.822, 9.635], [1.555, 5.878, 6.193], [10.129, 0.846, 13.374], [3.652, 4.265, 8.876], [3.831, 10.454, 5.316], [1.917, 5.953, 7.774], [3.85, 1.557, 8.526], [6.113, 4.17, 6.275], [2.391, 1.84, 12.058], [4.245, 9.805, 9.904], [3.25, 0.654, 12.678], [3.796, 5.902, 13.563], [1.891, 1.73, 6.169], [5.171, 9.845, 7.455], [2.157, 4.235, 17.325], [8.015, 0.734, 6.985], [0.844, 2.901, 6.674], [1.024, 6.884, 11.706], [9.223, 9.119, 5.819], [2.683, 10.059, 7.601], [0.941, 3.118, 8.287], [0.042, 8.465, 9.472], [7.709, 8.7, 9.321], [2.395, 0.167, 6.114], [1.895, 1.882, 10.476], [1.101, 7.527, 10.223], [8.362, 2.306, 6.806], [0.111, 9.81, 10.356], [4.749, 7.971, 5.397], [0.517, 7.113, 5.936], [4.431, 6.442, 5.782], [6.382, 8.24, 10.111], [0.293, 8.938, 7.934], [0.134, 3.874, 10.78], [5.069, 9.499, 5.856], [8.862, 5.713, 17.605], [6.024, 2.024, 20.487], [8.898, 4.932, 19.512], [3.73, 9.171, 22.904], [4.847, 7.423, 23.193], [6.212, 0.42, 24.665], [2.157, 4.088, 20.335], [3.728, 5.676, 22.904], [4.845, 0.422, 23.19], [7.27, 8.483, 17.813], [9.491, 9.297, 19.216], [7.51, 9.165, 24.293], [3.73, 2.174, 22.902], [10.381, 7.436, 21.116], [8.98, 5.669, 22.904], [6.256, 2.166, 22.706], [8.655, 0.416, 24.715], [7.648, 6.44, 20.037], [8.254, 7.308, 16.417], [2.262, 9.17, 24.297], [1.363, 5.949, 20.696], [3.406, 3.923, 24.716], [9.746, 0.801, 17.275], [1.8, 7.06, 16.386], [8.654, 3.914, 24.714], [4.844, 3.924, 23.19], [8.659, 7.417, 24.721], [7.507, 2.165, 24.291], [3.094, 0.498, 18.564], [1.366, 7.773, 13.025], [6.761, 5.964, 15.614], [2.259, 2.172, 24.292], [3.596, 3.845, 18.852], [0.963, 3.922, 24.666], [8.981, 9.165, 22.904], [0.765, 9.248, 20.532], [10.432, 9.99, 14.155], [10.099, 7.417, 23.196], [10.095, 3.917, 23.191], [1.01, 9.16, 22.713], [7.51, 5.666, 24.293], [10.42, 0.585, 21.007], [4.006, 8.964, 20.523], [3.411, 7.424, 24.723], [0.541, 2.488, 20.334], [2.361, 7.705, 20.503], [3.156, 0.863, 16.643], [4.508, 5.539, 19.119], [6.258, 9.163, 22.709], [6.218, 7.417, 24.667], [0.686, 8.335, 14.951], [7.191, 3.823, 19.925], [6.213, 3.92, 24.665], [2.259, 5.672, 24.296], [2.506, 10.334, 20.518], [1.006, 2.166, 22.709], [4.064, 9.164, 18.527], [0.455, 5.654, 16.95], [6.257, 5.667, 22.708], [5.097, 7.39, 21.087], [1.007, 5.666, 22.711], [9.927, 6.602, 15.382], [4.955, 3.522, 17.252], [3.405, 0.423, 24.715], [8.979, 2.164, 22.901], [0.401, 5.821, 18.978], [0.968, 7.416, 24.672], [0.964, 0.422, 24.666], [7.274, 0.712, 19.508], [5.928, 5.543, 20.519], [4.439, 1.954, 19.216], [10.095, 0.416, 23.191], [5.946, 10.026, 12.017], [8.649, 4.134, 12.614], [7.604, 3.242, 15.885], [2.735, 2.865, 14.904], [1.2, 9.767, 18.404], [10.285, 3.801, 16.239], [6.145, 4.776, 12.701], [1.508, 2.451, 16.444], [7.607, 8.342, 14.78], [3.299, 8.099, 13.557], [1.796, 2.044, 18.805], [3.492, 0.778, 14.614], [5.448, 1.604, 14.567], [4.067, 5.402, 11.541], [9.099, 1.771, 14.208], [6.15, 7.12, 14.021], [8.868, 2.491, 17.253], [9.223, 3.692, 14.573], [2.322, 4.381, 13.684], [0.895, 1.681, 12.833], [7.476, 9.152, 19.683], [9.909, 8.712, 16.688], [9.669, 3.035, 18.974], [5.081, 0.223, 21.072], [4.942, 3.785, 21.082], [4.721, 8.071, 15.046], [2.468, 9.244, 15.047], [6.935, 0.82, 13.308], [3.405, 8.284, 16.565], [5.696, 3.691, 15.444]]}, "structure_after_r2SCAN": {"cell_angstrom": [10.5, 10.5, 30.0], "elements": "Si O O Si O O Si O O O O O O O O O O O Si Si O Si O O O O Si Si O O Si O O Si Si O Si O Si Si O O O O Si Si O O O O O O O Si Si O O O Si Si Si O O Si O O O Si O O O Si O Hf Hf O Hf O O O Hf O O Hf O O O O O O Hf Hf Hf O O O O Hf O Hf Hf O O Hf Hf O O Hf O Hf Hf O Hf O Hf O Hf O O O O O Hf O O Hf O O O Hf O O O O O O O O O O O Hf O Hf O O O O O O O Po O Mg O Mg O Po O Po Mg Mg Mg O Po O O O O O O Po Mg Po", "tags": "110110010111001001101111011001000100010100000111100100100011011010001010111222122112212221121211222211121221122221121111221122121121211221221112111111111111111111111111111111", "positions_angstrom": [[10.346, 10.5, 17.759], [3.589, 6.659, 9.789], [6.627, 9.704, 5.42], [7.389, 4.169, 11.777], [9.158, 0.484, 12.092], [6.718, 4.893, 7.614], [4.509, 2.993, 8.327], [5.873, 2.947, 9.193], [7.6, 8.615, 7.712], [9.763, 2.197, 10.219], [4.486, 8.12, 11.909], [8.082, 10.542, 9.693], [5.556, 5.339, 5.277], [1.045, 4.351, 5.937], [2.189, 6.123, 12.067], [8.348, 3.036, 8.277], [1.243, 9.675, 5.551], [7.492, 4.692, 10.228], [10.374, 4.999, 12.098], [0.204, 8.68, 6.327], [10.416, 4.992, 21.042], [9.379, 0.66, 10.472], [3.125, 3.625, 12.278], [10.221, 6.62, 11.964], [4.457, 6.346, 7.396], [7.0, 2.575, 11.865], [5.288, 9.221, 10.978], [7.862, 9.688, 6.497], [9.864, 2.401, 6.24], [0.505, 4.667, 13.537], [4.021, 10.445, 8.437], [7.293, 3.114, 5.829], [2.915, 6.08, 5.304], [0.68, 2.966, 9.897], [3.371, 5.82, 8.459], [4.822, 3.277, 6.747], [7.117, 3.914, 8.858], [9.134, 8.168, 9.809], [1.555, 5.878, 6.193], [10.085, 1.18, 13.304], [3.652, 4.265, 8.876], [3.831, 10.454, 5.316], [1.917, 5.953, 7.774], [3.85, 1.557, 8.526], [6.113, 4.17, 6.275], [2.373, 2.161, 12.104], [4.259, 9.894, 9.926], [3.182, 0.958, 12.807], [4.167, 6.07, 13.751], [1.891, 1.73, 6.169], [5.171, 9.845, 7.455], [2.241, 4.869, 17.239], [8.015, 0.734, 6.985], [0.844, 2.901, 6.674], [1.165, 7.36, 11.854], [9.223, 9.119, 5.819], [2.683, 10.059, 7.601], [0.941, 3.118, 8.287], [0.125, 8.789, 9.527], [7.79, 8.946, 9.316], [2.395, 0.167, 6.114], [1.941, 2.156, 10.512], [1.257, 8.016, 10.377], [8.362, 2.306, 6.806], [0.188, 10.309, 10.084], [4.749, 7.971, 5.397], [0.517, 7.113, 5.936], [4.431, 6.442, 5.782], [6.499, 8.477, 10.171], [0.293, 8.938, 7.934], [0.446, 4.4, 10.683], [5.069, 9.499, 5.856], [8.991, 6.332, 17.524], [6.24, 2.824, 20.433], [9.101, 5.632, 19.454], [3.996, 9.917, 22.857], [5.113, 8.168, 23.146], [6.478, 1.165, 24.618], [2.397, 4.856, 20.223], [3.994, 6.422, 22.857], [5.111, 1.167, 23.143], [7.42, 9.195, 17.656], [9.602, 10.048, 19.202], [7.776, 9.911, 24.246], [3.996, 2.919, 22.855], [10.603, 8.166, 21.056], [9.246, 6.414, 22.857], [6.522, 2.911, 22.659], [8.921, 1.161, 24.668], [7.872, 7.114, 19.999], [8.367, 7.917, 16.331], [2.528, 9.915, 24.25], [1.544, 6.666, 20.627], [3.672, 4.669, 24.669], [9.919, 1.41, 17.184], [1.937, 7.666, 16.411], [8.92, 4.66, 24.667], [5.11, 4.67, 23.143], [8.925, 8.163, 24.674], [7.773, 2.91, 24.244], [3.446, 1.25, 18.601], [1.505, 8.383, 13.08], [6.8, 6.452, 15.606], [2.525, 2.918, 24.245], [3.766, 4.581, 18.667], [1.229, 4.668, 24.619], [9.247, 9.911, 22.857], [0.961, 9.974, 20.481], [10.524, 10.54, 14.312], [10.365, 8.163, 23.149], [10.361, 4.662, 23.144], [1.276, 9.906, 22.666], [7.776, 6.412, 24.246], [10.654, 1.322, 20.967], [4.19, 9.654, 20.53], [3.677, 8.17, 24.676], [0.795, 3.227, 20.325], [2.575, 8.398, 20.43], [3.295, 1.484, 16.707], [4.767, 6.216, 18.976], [6.524, 9.909, 22.662], [6.484, 8.163, 24.62], [0.849, 8.884, 15.026], [7.4, 4.486, 19.76], [6.479, 4.666, 24.618], [2.525, 6.418, 24.249], [2.722, 11.035, 20.477], [1.272, 2.911, 22.661], [4.382, 9.889, 18.545], [0.566, 6.21, 16.903], [6.523, 6.413, 22.661], [5.313, 8.086, 21.031], [1.273, 6.412, 22.664], [10.068, 7.216, 15.332], [4.959, 4.218, 16.982], [3.671, 1.169, 24.668], [9.245, 2.91, 22.854], [0.554, 6.502, 18.896], [1.234, 8.162, 24.624], [1.23, 1.167, 24.619], [7.459, 1.52, 19.196], [6.132, 6.279, 20.447], [4.713, 2.775, 19.125], [10.361, 1.162, 23.144], [5.891, 10.252, 12.092], [8.864, 4.4, 12.43], [7.734, 3.716, 15.911], [2.646, 3.224, 14.901], [1.363, 10.421, 18.376], [10.385, 4.326, 16.197], [6.397, 5.085, 12.624], [1.522, 2.986, 16.547], [7.635, 8.82, 14.686], [3.401, 9.194, 13.404], [2.067, 2.722, 18.847], [3.532, 1.421, 14.73], [5.57, 2.09, 14.522], [4.204, 5.715, 11.655], [8.942, 2.108, 14.005], [6.142, 7.539, 13.984], [8.817, 2.978, 17.476], [9.348, 3.991, 14.53], [2.445, 4.793, 13.745], [0.81, 2.053, 12.75], [7.542, 9.989, 19.455], [10.041, 9.283, 16.724], [9.932, 3.697, 18.955], [5.35, 0.969, 20.964], [5.221, 4.529, 21.066], [4.774, 8.683, 14.9], [2.586, 9.931, 15.114], [6.971, 1.143, 13.328], [3.567, 8.894, 16.544], [5.904, 4.266, 15.29]]}, "run_times": ["melt and quench of 2 cells with the learned potential PET-MAD, 64 runs (174 atoms): 2,159 to 5,844 s each on 4 vCPUs (AMD EPYC, Intel Xeon).", "r²SCAN relaxation, 128 runs (174 atoms): 508 to 2,954 s each on 16 vCPUs (AMD EPYC, Intel Xeon).", "HSE06 single point, 4 runs (174 atoms): 959 to 1,443 s each on 16 vCPUs (AMD EPYC)."]}